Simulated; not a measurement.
{"formula": "LiPbRhF6", "space_group": "P-31c", "property": "electric field gradients and quadrupole couplings", "method": {"name": "r²SCAN", "program": "dft", "known_error": "In our tests on 74 crystals, 83 quadrupole couplings of various elements lay typically 10% from the measured ones, and within 25% four times in five, though small ones can be far off."}, "notes": ["The gradients are for atoms at rest. Vzz is the tensor's principal value of largest size. A coupling is the size of eQVzz/h, for the isotope's tabulated quadrupole moment Q (Stone, IAEA, INDC(NDS)-0833, 2021).", "Spin–orbit coupling is left out, which can move the gradients at and beside Pb. In our tests it moved some heavy elements' by next to nothing, and Bi's in Bi₂Se₃ by over half.", "We haven't compared a gradient at Pb with measurement, so the known error doesn't cover it.", "The remaining notes are on the crystal's structure and ground state.", "In our tests on compounds of Rh, Ir, Pd, Pt or Au with oxygen or a halogen, the gap in r²SCAN was typically 30 to 50% narrower than HSE06's, which may itself be too wide."], "structure": {"cell": {"a": 5.24, "c": 10.681}, "sites": [["Li", "2c", "1/3", "2/3", 0.25], ["Pb", "2b", 0, 0, 0], ["Rh", "2d", "2/3", "1/3", 0.25], ["F", "12i", 0.0077, 0.3653, 0.6464]], "relaxed_in": "r²SCAN", "starting_structure": "a calculated one from the Alexandria database"}, "values": {"sites": {"Li": {"Vzz_1e21_V_per_m2": -0.02, "asymmetry": 0.0, "Vzz_axis": "along c", "isotope": "7Li", "quadrupole_coupling_size_MHz": 0.019, "highest_NQR_line_MHz": 0.01}, "Pb": {"Vzz_1e21_V_per_m2": -10.1, "asymmetry": 0.0}, "Rh": {"Vzz_1e21_V_per_m2": -0.61, "asymmetry": 0.0}, "F": {"Vzz_1e21_V_per_m2": 13.8, "asymmetry": 0.31}}}, "ground_state": {"method": "r²SCAN", "program": "dft", "energy_above_hull_meV_per_atom": 9, "magnetic_order": "none"}, "run_times": {"this_property": ["r²SCAN single point with electric field gradients (18 atoms, 196 k-points): 9 s on 4 vCPUs (AMD EPYC)."]}}